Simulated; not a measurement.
{"formula": "LuNbO4", "space_group": "I4_1/a", "property": "point defect", "of": {"defect": "interstitial Lu"}, "method": {"name": "HSE06 supercell at one k-point, with the atoms held where r²SCAN left them after a search in PBEsol, and corrected for its size", "program": "VASP 6.6.1, with our DFT code for the band gap and the permittivities, and pydefect 0.10.1 for the correction"}, "notes": ["Charges from +3 to −1 were calculated, in a supercell of 60 atoms whose images lie 9.8 Å apart. There, at one mean-value k-point, away from Γ, VASP relaxed 14 defect structures with PBEsol, and then, with r²SCAN, the best at each charge that the defect held. A relaxation stops, often at its first step in the second functional, once it is predicted to gain under 4 meV more in the first or 8 meV in the second, and that gain is counted. One that runs out of steps may have up to 50 meV left. The size correction (after Kumagai and Oba) uses a static permittivity of 15 to 23 by axis.", "Each charge's spin was chosen at a k-point that splits degenerate levels, and in PBEsol unless another came close there, so a higher one may be the true one. Only its likeliest places were calculated, so a lower one may have been missed. Only the nearest neighbours are listed, so longer bonds may be left out.", "In such a compound of Nb, HSE06's gap may be too wide as well as too narrow, and the levels' depths err with it.", "The remaining notes are on the crystal's structure and ground state.", "In a wide-gap oxide of Ti, V, Nb, Ta, Mo or W, the gap in r²SCAN is typically 0 to 15% below the measured edge of absorption, by our tests."], "caution": "Some of these results are doubtful; see the notes after them.", "structure": {"origin_choice": 2, "cell": {"a": 5.134, "c": 10.816}, "sites": [["Lu", "4a", 0, 0.25, 0.125], ["Nb", "4b", 0, 0.25, 0.625], ["O", "16f", 0.1828, 0.0024, 0.2845]], "relaxed_in": "r²SCAN", "starting_structure": "a guess, made by putting other elements into another crystal's structure, and relaxing or resizing it with learned potentials"}, "values": {"host_band_gap_eV": 5.35, "stable_charges": [3, 2, 1, 0], "transition_levels": [{"charges": "+3/+2", "above_valence_band_eV": 3.43, "below_conduction_band_eV": 1.92}, {"charges": "+2/+1", "above_valence_band_eV": 3.71, "below_conduction_band_eV": 1.64}, {"charges": "+1/0", "above_valence_band_eV": 4.16, "below_conduction_band_eV": 1.19}]}, "ground_state": {"method": "r²SCAN", "program": "our DFT code", "energy_above_hull_meV_per_atom": 0, "magnetic_order": "none"}, "notes_on_the_results": {"notes": ["VASP then ran HSE06 on five of the defect's structures and on the perfect cell, with the atoms held. Those are the states that were stable in r²SCAN or might become so, and the hybrid hasn't tested any other charge. The valence-band top is the perfect cell's highest level, moved by r²SCAN's step from its k-point to the true top, and the gap of 5.4 eV is HSE06's by our DFT code.", "As the Fermi level rises through the gap, the defect's charge goes from +3 to +2, then +1, then 0. (+3/+2) lies 3.43 eV above the valence-band top and 1.92 eV below the conduction-band bottom. (+2/+1) lies 3.71 eV above the valence-band top and 1.64 eV below the conduction-band bottom. (+1/0) lies 4.16 eV above the valence-band top and 1.19 eV below the conduction-band bottom. No negative state was found to be stable in the gap (though the crossing (0/−1) lies only 0.18 eV inside the conduction band).", "Counting from the valence-band top, the study from r²SCAN's energies, in the same gap, has (+3/+2) at 3.45 eV; (+2/+1) at 3.74 eV; (+1/0) at 4.32 eV; (0/−1) at 4.77 eV.", "At a charge of +3, it has 6 O at 2.10 to 2.20 Å. At a charge of +2, with one unpaired electron and 80% of the atoms' spin on one Nb, it has 6 O at 2.15 to 2.17 Å. At a charge of +1, with two unpaired electrons and 82% of the atoms' spin on two Nb, it has 6 O at 2.14 to 2.25 Å. At a charge of 0, with one unpaired electron and 89% of the atoms' spin on three Nb, it has 8 O at 2.21 to 2.60 Å.", "At a charge of 0, HSE06 leaves a force of 1.0 eV/Å, net of any in the perfect cell, on an atom, so that state might gain up to some tenths of an eV by relaxing.", "Another form of this crystal is 2 meV per atom lower, so this one may be unstable to a distortion that this supercell can't hold."], "on_the_method": {"known_error": "This sort of defect wasn't checked systematically, but donors' levels deeper than 0.1 eV were 0.3 eV from measured ones on average, and anion vacancies' 0.5 eV."}}, "run_times": {"this_property": ["Our DFT code, r²SCAN single point (12 atoms, 75 k-points): 7 s on 4 vCPUs (AMD EPYC).", "Our DFT code, HSE06 single point with band energies (12 atoms, 32 k-points, bands at 2 k-points): 26 s on 16 vCPUs (AMD EPYC).", "Our DFT code, r²SCAN single point with band energies (12 atoms, 128 k-points, bands at 4 k-points): 8 s on 4 vCPUs (AMD EPYC).", "Our DFT code, r²SCAN DFPT Γ-point phonons, permittivity and Born charges with their ground state (12 atoms, 75 k-points, further k-points of its own for the field's response): 24 s on 16 vCPUs (AMD EPYC).", "pydefect, finite-size charge corrections, 21 runs: 2 to 3 s each on 4 vCPUs (AMD EPYC), summing to 50 s.", "Its runs, timed or not, include those on the perfect crystal, and the semilocal search for the defect's structures."]}}